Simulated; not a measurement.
{"formula": "Mg3PdGa3Si2", "space_group": "P-62m", "property": "Bader charges", "method": {"name": "r²SCAN, with Bader's analysis of the density", "program": "our DFT code", "known_error": "In our tests on over 100 crystals, our DFT code's and VASP's mean charges of an element differed by 0.01 e in the median, and by about 0.3 e at most, in perchlorates, where our DFT code's match a calculation with all the electrons."}, "notes": ["A Bader charge is not an oxidation state: in a salt it's usually smaller, and in an alloy it also counts how the atoms share the space.", "Our own script averages the atoms' charges, and gives any maximum of the density on a bond between two like atoms of a non-metal or metalloid to those atoms.", "Electrons between the atoms, as in an electride, count as an atom's unless the density has a maximum there."], "structure": {"cell": {"a": 6.675, "c": 3.982}, "sites": [["Mg", "3f", 0.4056, 0, 0], ["Pd", "1a", 0, 0, 0], ["Ga", "3g", 0.7462, 0, 0.5], ["Si", "2d", "1/3", "2/3", 0.5]], "relaxed_in": "r²SCAN", "starting_structure": "a calculated one from the Alexandria database"}, "values": {"mean_charges_e": {"Mg": 1.62, "Pd": -1.51, "Ga": -0.04, "Si": -1.61}, "mean_basin_volumes_Å3": {"Mg": 6.2, "Pd": 24.2, "Ga": 17.9, "Si": 28.5}}, "ground_state": {"method": "r²SCAN", "program": "our DFT code", "energy_above_hull_meV_per_atom": 32, "magnetic_order": "none"}, "run_times": {"this_property": ["Our DFT code, r²SCAN single point with Bader charges (9 atoms, 832 k-points): 25 s on 4 vCPUs (AMD EPYC)."]}}